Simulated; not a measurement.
{"formula": "Mg2Sn", "space_group": "Fm-3m", "property": "point defect", "of": {"defect": "In on Sn's site"}, "method": {"name": "HSE06 supercell at one k-point, with the atoms held where r²SCAN left them after a search in PBEsol, and corrected for its size", "program": "VASP 6.6.1, with our DFT code for the band gap and the permittivities, and pydefect 0.10.1 for the correction"}, "notes": ["Only the nearest neighbours are listed, so longer bonds may be left out.", "The values leave out spin–orbit coupling.", "The remaining notes are on the crystal's structure and ground state.", "With spin–orbit coupling a gap in r²SCAN is usually too narrow, so it needn't be nearer the real one than the gap without."], "caution": "Some of these results are doubtful; see the notes after them.", "values": {"host_band_gap_eV": 0.2, "stable_charges": [0, -1], "further_charges_may_be_stable": true, "transition_levels": [{"charges": "0/-1", "above_valence_band_eV": null, "below_conduction_band_eV": null}]}, "structure": {"cell": {"a": 6.76}, "sites": [["Mg", "8c", 0.25, 0.25, 0.25], ["Sn", "4a", 0, 0, 0]], "relaxed_in": "r²SCAN", "starting_structure": "a measured one from the Crystallography Open Database"}, "ground_state": {"method": "r²SCAN", "program": "our DFT code", "energy_above_hull_meV_per_atom": 0, "magnetic_order": "none"}, "notes_on_the_results": {"notes": ["Charges from +3 to −1 were calculated, in a supercell of 48 atoms whose images lie 11.7 Å apart. There, at one mean-value k-point, away from Γ, VASP relaxed 15 defect structures with PBEsol, and then, with r²SCAN, the best at each charge that the defect held. A relaxation stops, often at its first step in the second functional, once it is predicted to gain under 4 meV more in the first or 8 meV in the second, and that gain is counted. One that runs out of steps may have up to 50 meV left. The size correction (after Kumagai and Oba) uses a static permittivity of 22.", "VASP then ran HSE06 on two of the defect's structures and on the perfect cell, with the atoms held. Those are the states that were stable in r²SCAN or might become so, and the hybrid hasn't tested any other charge. The valence-band top is the perfect cell's highest level, moved by r²SCAN's step from its k-point to the true top, and the gap of 0.2 eV is HSE06's by our DFT code.", "As the Fermi level rises through the gap, the defect's charge goes from 0 to −1. (0/−1) isn't settled: at a charge of 0, not every starting structure settled in the search for a distortion that traps its hole. It isn't known whether the defect can turn positive.", "Counting from the valence-band top, the study from r²SCAN's energies, in the same gap, has (0/−1) not settled.", "At a charge of −1, it has 8 Mg at 2.87 Å, where Sn had 8 Mg at 2.93 Å.", "These further numbers aren't settled. By HSE06's own states, at 0 and −1, (0/−1) lies 0.19 eV inside the valence band. The energy of so spread a hole depends on the cell. At its one k-point, the perfect crystal's highest filled level lies 0.54 eV below the valence-band top, and the hole gains up to 0.11 eV by exchange with itself.", "The remaining notes are on the crystal's structure and ground state.", "In r²SCAN, a gap as narrow as this crystal's is often half the real one, or less."], "on_the_method": {"known_error": "Only two deep acceptors' levels were checked, which were 0.06 and 0.13 eV deeper than measured."}}, "run_times": {"this_property": ["Our DFT code, r²SCAN single point (3 atoms, 5×5×5 k-mesh): 3 s on 4 vCPUs (Intel Xeon 6975P-C).", "Our DFT code, HSE06 single point with band energies (3 atoms, 6×6×6 k-mesh, bands at 2 k-points): 15 s on 16 vCPUs (Intel Xeon).", "Our DFT code, r²SCAN single point with band energies (3 atoms, 6×6×6 k-mesh, bands at 4 k-points): 3 s on 4 vCPUs (AMD EPYC).", "Our DFT code, r²SCAN DFPT Γ-point phonons, permittivity and Born charges with their ground state (3 atoms, 6×6×6 k-mesh, 9×9×9 k-mesh for the density and further k-points of its own for the field's response): 38 s on 4 vCPUs (AMD EPYC).", "pydefect, finite-size charge corrections, 19 runs: 1 to 3 s each on 4 vCPUs (AMD EPYC), summing to 39 s.", "Its runs, timed or not, include those on the perfect crystal, and the semilocal search for the defect's structures."]}}